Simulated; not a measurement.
{"formula": "Y4SnPSe2", "space_group": "P2/m", "property": "Bader charges", "method": {"name": "r²SCAN+rVV10, with Bader's analysis of the density", "program": "our DFT code", "known_error": "In our tests on over 100 crystals, our DFT code's and VASP's mean charges of an element differed by 0.01 e in the median, and by about 0.3 e at most, in perchlorates, where our DFT code's match a calculation with all the electrons."}, "notes": ["Sites are numbered by element in the order of the structure's list, and are given only where an element's atoms differ by 0.05 e or more.", "A Bader charge is not an oxidation state: in a salt it's usually smaller, and in an alloy it also counts how the atoms share the space.", "Our own script averages the atoms' charges, and gives any maximum of the density on a bond between two like atoms of a non-metal or metalloid to those atoms.", "Electrons between the atoms, as in an electride, count as an atom's unless the density has a maximum there.", "The values leave out spin–orbit coupling."], "structure": {"cell": {"a": 7.177, "b": 4.128, "c": 7.193, "beta": 109.4}, "sites": [["Y", "2m", 0.2372, 0, 0.7362], ["Y", "2n", 0.2467, 0.5, 0.2593], ["Sn", "1a", 0, 0, 0], ["P", "1f", 0, 0.5, 0.5], ["Se", "1e", 0.5, 0.5, 0], ["Se", "1g", 0.5, 0, 0.5]], "relaxed_in": "r²SCAN+rVV10", "starting_structure": "a calculated one from the Alexandria database"}, "values": {"mean_charges_e": {"Y": 1.75, "Sn": -1.94, "P": -2.0, "Se": -1.52}, "charges_of_unlike_sites_e": {"Y1": 1.78, "Y2": 1.71}, "mean_basin_volumes_Å3": {"Y": 16.1, "Sn": 38.3, "P": 32.3, "Se": 33.0}}, "ground_state": {"method": "r²SCAN+rVV10", "program": "our DFT code", "energy_above_hull_meV_per_atom": 44, "magnetic_order": "none"}, "run_times": {"this_property": ["Our DFT code, r²SCAN+rVV10 single point with Bader charges (8 atoms, 420 k-points): 17 s on 16 vCPUs (AMD EPYC)."]}}